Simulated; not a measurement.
{"material": "amorphous SiO₂/largely crystalline HfO₂ with an oxide layer of 50% Eu and 50% Lu, at 10.9×10¹⁴ cations/cm²", "family": "thinner and thicker dipole layers between amorphous silica and largely crystalline hafnia", "design": {"dopant": "Eu", "codopant": "Lu", "share": 50, "cations": 12}, "added_cations_1e14_per_cm2": {"Eu": 5.44, "Lu": 5.44}, "method": "Learned potentials made this structure. NEP89 quenched the two films, and PET-MAD relaxed them, and then, with every mass set to 25 u, melted the middle of the stack at 5000 K, held it at 3200 K for 4.5 ps, cooled it to 1400 K in 9 ps and then to 100 K, and relaxed it. r²SCAN in VASP at 420 eV (PAW, Γ point, dipole correction) then relaxed it for up to 12 steps, towards 0.12 eV/Å. Atoms tagged 0 stayed where the potentials put them, and those tagged 2 moved as one body. A threshold shift is the vacuum step of a blank, which is the same stack with a layer of HfO₂, less this stack's. The learned potential is poor for open 4f shells, so it melted Y in place of Eu, and only the DFT relaxation tells the two apart. There Eu is trivalent, with its 4f electrons held in the core, so their levels are left out of the gap. Our DFT code has no PAW file of Eu, Gd or Yb with 4f in the core, so VASP calculated these cells. The undoped ones are our DFT code's. The blank's layer has as many cations as this one. What HSE06 adds to the blank is taken from a blank with eight. No cell was tested for whether bonds still join the silica to the hafnia.", "check_against_measurements": "At this dose the method failed its check. With La, Al and Y, mean shifts from the blank were 0.37 V off, where predicting no shift gives 0.29, though the three came out in the measured order. From the stack with no layer, which wasn't the check's zero, they were 0.20 V off. The measured values were interpolated or scaled from other doses, and the other elements and quantities are unchecked at this one. No measured shift was compared for Eu. No measured shift was compared for Lu.", "limits": "There is no silicon channel, gate metal or fixed charge, and the layer was put at the interface by hand. The potentials have no explicit long-range electrostatics. PET-MAD's energies favour large dipoles more than r²SCAN's do, so it probably exaggerates differences between layers. The slab's free faces can set its gap. The melt's height is fixed by an assumed volume for each oxide, which the added thickness mostly repeats.", "note": "This is one small glass. Its step scatters from glass to glass by 0.6 to 1.2 V, depending on the layer, so only the mean of many is a prediction. A state's shares are of its weight inside VASP's PAW spheres, and another division would give other shares.", "zero_of_the_shifts": "The blank only adds HfO₂ to HfO₂, which should shift nothing, yet its vacuum step lies 0.41 ± 0.05 V from that of the stack with no layer, for an unknown cause. So the zero of these shifts is unsure by about that much, and those from the blank were mostly more negative than the measured ones.", "threshold_shift_of_all_cells_V": {"mean": -0.545, "standard_error": 0.083, "cells": 128, "mean_from_the_stack_with_no_layer": -0.135}, "r2SCAN": {"vacuum_step_hafnia_less_silica_eV": 1.265, "slab_gap_eV": 3.938, "highest_filled_state_shares": {"Si": 0.0, "O": 0.91, "Hf": 0.06, "Lu": 0.01, "Eu": 0.02}, "lowest_empty_state_shares": {"Si": 0.28, "O": 0.5, "Hf": 0.02, "Lu": 0.07, "Eu": 0.13}, "threshold_shift_V": -2.005, "largest_force_left_eV_per_angstrom": 0.207, "dopants": {"Eu": {"effective_coordination_number": 5.55, "oxygen_bond_angstrom": 2.326, "share_of_its_oxygens_on_Si": 0.43, "share_of_its_oxygens_on_Hf": 0.43}, "Lu": {"effective_coordination_number": 5.56, "oxygen_bond_angstrom": 2.209, "share_of_its_oxygens_on_Si": 0.4, "share_of_its_oxygens_on_Hf": 0.4}}, "Si_O_Si_bridges": 42, "oxygens_on_one_Si": 12, "O_O_bonds": 0}, "structure_from_the_learned_potentials": {"cell_angstrom": [10.5, 10.5, 31.0], "elements": "Si O O Si Si Si Si O O Si Si O Si O O O O O O Si O O Si O O O O Si O Si O Si O O O O O O Si O O O Si O Si O Si Si O Si O Si Si O O Si O O O O O O O Si O Si O O O O O O O O O O Hf O O O O O O Hf Hf O Hf Hf Hf Hf O Hf O O Hf Hf Hf O O O O O O Hf Hf O O O O O O O Hf O O Hf O O O O O Hf O Hf O O O O O O O Hf O Hf O Hf Hf O O O Hf O Hf Hf Lu Lu Eu O O O Lu O O Eu O Lu O Lu Eu O Eu O Eu O Eu Lu O O O O O O O O", "tags": "111001111100101010001101100110101000101010111000011100101001101101110101111211211211111112111211211121221121112122111221211122121221121121112211111111111111111111111111111111", "positions_angstrom": [[6.156, 0.942, 13.194], [5.027, 4.332, 15.668], [3.357, 7.932, 11.174], [3.596, 3.694, 6.478], [5.059, 10.08, 8.298], [7.648, 4.468, 11.935], [4.563, 4.53, 12.102], [10.111, 9.888, 12.372], [6.165, 10.121, 14.113], [1.842, 7.341, 11.282], [6.963, 6.134, 8.065], [6.933, 4.547, 8.356], [9.963, 9.33, 10.857], [4.485, 0.013, 5.087], [9.758, 3.091, 16.733], [4.47, 0.942, 7.602], [2.863, 0.283, 12.161], [0.477, 1.61, 7.745], [4.698, 9.013, 7.15], [1.615, 8.083, 6.937], [4.393, 6.056, 12.656], [10.168, 5.74, 9.229], [4.222, 6.594, 6.431], [0.181, 3.972, 11.266], [7.978, 3.679, 10.585], [10.227, 4.294, 7.087], [6.672, 10.283, 8.464], [4.493, 7.67, 12.317], [4.491, 1.925, 16.284], [5.058, 1.201, 6.084], [8.793, 4.092, 13.071], [3.952, 9.093, 5.686], [9.972, 10.367, 9.597], [4.401, 7.62, 5.15], [2.312, 8.982, 5.728], [0.42, 6.954, 6.864], [1.846, 5.871, 10.617], [8.428, 6.353, 7.363], [4.315, 3.15, 9.497], [5.656, 6.439, 7.173], [0.726, 8.298, 10.599], [4.059, 3.789, 8.025], [3.965, 0.586, 10.997], [3.463, 1.959, 10.202], [7.209, 3.24, 9.228], [4.502, 2.638, 5.634], [7.608, 0.792, 7.565], [0.862, 3.185, 7.562], [8.03, 2.126, 8.437], [7.305, 7.423, 10.935], [1.531, 7.259, 12.874], [0.764, 4.837, 10.03], [9.959, 5.845, 7.603], [2.048, 3.235, 6.462], [8.523, 8.486, 10.93], [10.395, 0.1, 7.999], [6.89, 6.979, 9.447], [1.39, 3.783, 8.989], [3.802, 5.15, 5.83], [4.331, 10.02, 9.758], [5.42, 0.781, 11.756], [8.996, 0.065, 7.136], [0.33, 2.432, 13.579], [5.544, 2.805, 15.373], [0.916, 9.347, 7.738], [10.466, 3.812, 12.85], [5.812, 2.547, 9.563], [5.975, 7.964, 11.7], [6.688, 1.162, 6.249], [4.331, 4.432, 10.516], [2.917, 7.122, 7.346], [7.891, 6.096, 11.774], [10.44, 5.65, 20.932], [8.359, 4.49, 18.957], [9.192, 10.159, 21.23], [6.771, 0.386, 25.913], [6.319, 7.946, 18.431], [7.537, 7.757, 14.302], [8.701, 6.163, 24.272], [6.913, 9.798, 19.331], [9.976, 0.732, 18.58], [9.965, 4.122, 23.531], [6.423, 1.698, 20.997], [2.719, 1.649, 20.457], [3.875, 3.696, 17.399], [0.137, 6.154, 18.367], [3.112, 8.677, 20.805], [5.347, 6.312, 21.268], [10.474, 2.514, 22.312], [5.298, 5.963, 24.782], [9.128, 7.539, 22.051], [5.644, 2.448, 22.857], [2.147, 7.3, 19.662], [3.611, 9.554, 24.74], [7.219, 10.264, 21.253], [10.331, 6.065, 22.97], [7.637, 7.741, 23.566], [3.494, 0.056, 21.742], [3.949, 2.558, 21.745], [2.499, 10.278, 19.454], [6.683, 4.964, 25.756], [7.636, 1.933, 18.398], [0.403, 7.664, 24.036], [5.531, 10.005, 24.722], [1.688, 5.284, 19.869], [6.562, 8.564, 21.995], [7.445, 2.829, 23.823], [6.234, 6.245, 23.052], [4.686, 7.835, 19.754], [3.733, 7.672, 22.427], [2.023, 2.626, 23.657], [4.151, 9.049, 16.941], [2.775, 0.698, 23.485], [6.096, 8.033, 24.892], [9.148, 2.748, 20.826], [9.023, 6.563, 19.706], [3.208, 2.18, 18.575], [6.416, 0.418, 23.105], [4.657, 4.25, 23.759], [0.881, 3.696, 18.734], [3.544, 6.694, 25.284], [2.917, 4.177, 22.737], [1.087, 8.82, 21.381], [0.401, 9.776, 19.705], [8.58, 9.42, 24.184], [9.924, 0.954, 23.627], [0.948, 1.035, 21.172], [8.936, 2.55, 25.862], [0.611, 5.006, 13.7], [1.872, 5.789, 23.25], [4.491, 1.44, 24.309], [6.856, 3.332, 19.857], [2.376, 3.776, 15.695], [8.213, 1.079, 24.743], [6.086, 4.325, 21.351], [10.228, 9.402, 22.915], [8.337, 4.206, 24.957], [3.53, 5.298, 20.992], [1.588, 3.521, 21.203], [2.844, 5.241, 18.087], [2.494, 7.822, 24.04], [1.49, 9.753, 23.788], [9.656, 2.774, 18.785], [8.11, 0.139, 17.805], [8.964, 2.252, 14.966], [8.417, 9.711, 14.062], [2.645, 2.143, 14.143], [9.485, 8.504, 19.072], [7.11, 2.968, 15.669], [4.059, 8.241, 13.759], [5.647, 8.45, 15.355], [9.299, 5.74, 15.833], [8.81, 0.362, 15.858], [10.092, 7.78, 16.913], [1.753, 6.638, 15.945], [0.655, 4.738, 16.752], [3.377, 3.862, 12.947], [2.587, 5.664, 14.249], [2.871, 0.201, 17.2], [10.183, 8.493, 14.718], [7.191, 5.111, 16.916], [1.255, 9.048, 17.647], [9.358, 6.616, 13.929], [6.951, 6.647, 20.037], [1.53, 9.413, 13.618], [2.902, 7.423, 17.637], [6.141, 4.181, 12.426], [2.082, 0.341, 15.133], [7.74, 1.31, 13.231], [5.223, 2.115, 13.916], [6.998, 9.211, 16.89], [5.534, 6.778, 16.965], [5.644, 3.987, 18.373], [8.042, 6.926, 17.844]]}, "structure_after_r2SCAN": {"cell_angstrom": [10.5, 10.5, 31.0], "elements": "Si O O Si Si Si Si O O Si Si O Si O O O O O O Si O O Si O O O O Si O Si O Si O O O O O O Si O O O Si O Si O Si Si O Si O Si Si O O Si O O O O O O O Si O Si O O O O O O O O O O Hf O O O O O O Hf Hf O Hf Hf Hf Hf O Hf O O Hf Hf Hf O O O O O O Hf Hf O O O O O O O Hf O O Hf O O O O O Hf O Hf O O O O O O O Hf O Hf O Hf Hf O O O Hf O Hf Hf Lu Lu Eu O O O Lu O O Eu O Lu O Lu Eu O Eu O Eu O Eu Lu O O O O O O O O", "tags": "111001111100101010001101100110101000101010111000011100101001101101110101111211211211111112111211211121221121112122111221211122121221121121112211111111111111111111111111111111", "positions_angstrom": [[6.228, 1.081, 13.092], [4.962, 4.563, 15.377], [3.357, 8.039, 11.126], [3.596, 3.694, 6.478], [5.059, 10.08, 8.298], [7.705, 4.552, 11.898], [4.623, 4.67, 12.038], [10.159, 9.973, 12.289], [6.241, 10.29, 14.045], [1.868, 7.381, 11.186], [6.963, 6.134, 8.065], [6.933, 4.547, 8.356], [9.992, 9.376, 10.814], [4.485, 0.013, 5.087], [9.693, 3.451, 16.567], [4.47, 0.942, 7.602], [2.932, 0.392, 12.131], [0.477, 1.61, 7.745], [4.698, 9.013, 7.15], [1.615, 8.083, 6.937], [4.451, 6.193, 12.591], [10.174, 5.754, 9.221], [4.222, 6.594, 6.431], [0.26, 4.111, 11.287], [8.028, 3.71, 10.572], [10.227, 4.294, 7.087], [6.672, 10.283, 8.464], [4.528, 7.794, 12.239], [4.477, 2.174, 16.074], [5.058, 1.201, 6.084], [8.845, 4.219, 13.043], [3.952, 9.093, 5.686], [9.98, 10.422, 9.574], [4.401, 7.62, 5.15], [2.312, 8.982, 5.728], [0.42, 6.954, 6.864], [1.939, 5.952, 10.438], [8.428, 6.353, 7.363], [4.359, 3.216, 9.503], [5.656, 6.439, 7.173], [0.733, 8.328, 10.519], [4.059, 3.789, 8.025], [4.019, 0.666, 10.965], [3.492, 2.045, 10.201], [7.236, 3.251, 9.238], [4.502, 2.638, 5.634], [7.608, 0.792, 7.565], [0.862, 3.185, 7.562], [8.03, 2.126, 8.437], [7.331, 7.5, 10.885], [1.522, 7.217, 12.758], [0.818, 4.89, 10.0], [9.959, 5.845, 7.603], [2.048, 3.235, 6.462], [8.556, 8.542, 10.855], [10.395, 0.1, 7.999], [6.89, 7.021, 9.411], [1.39, 3.783, 8.989], [3.802, 5.15, 5.83], [4.312, 10.069, 9.738], [5.502, 0.822, 11.658], [8.996, 0.065, 7.136], [0.309, 2.481, 13.531], [5.533, 3.043, 15.156], [0.916, 9.347, 7.738], [10.512, 3.901, 12.86], [5.836, 2.566, 9.563], [6.0, 8.078, 11.606], [6.688, 1.162, 6.249], [4.436, 4.549, 10.442], [2.917, 7.122, 7.346], [7.938, 6.172, 11.684], [10.469, 5.921, 20.725], [8.388, 4.743, 18.802], [9.224, 10.442, 21.004], [6.793, 0.676, 25.677], [6.346, 8.185, 18.251], [7.651, 7.973, 14.129], [8.723, 6.452, 24.036], [6.891, 10.039, 19.146], [10.136, 1.049, 18.391], [9.987, 4.412, 23.295], [6.436, 1.966, 20.78], [2.753, 1.942, 20.284], [3.9, 3.952, 17.232], [0.186, 6.448, 18.203], [3.16, 8.942, 20.608], [5.373, 6.548, 21.054], [10.527, 2.802, 22.132], [5.32, 6.253, 24.546], [9.149, 7.809, 21.801], [5.668, 2.73, 22.64], [2.208, 7.533, 19.503], [3.633, 9.844, 24.504], [7.246, 10.558, 21.05], [10.353, 6.353, 22.756], [7.659, 8.031, 23.33], [3.558, 0.313, 21.541], [3.963, 2.825, 21.566], [2.531, 10.568, 19.315], [6.705, 5.254, 25.52], [7.748, 2.098, 18.263], [0.425, 7.953, 23.8], [5.553, 10.295, 24.486], [1.713, 5.551, 19.686], [6.6, 8.875, 21.789], [7.467, 3.119, 23.587], [6.26, 6.533, 22.818], [4.713, 8.067, 19.555], [3.764, 7.942, 22.211], [2.045, 2.916, 23.421], [4.342, 9.202, 16.873], [2.797, 0.987, 23.249], [6.118, 8.323, 24.656], [9.221, 2.994, 20.628], [9.059, 6.887, 19.548], [3.295, 2.468, 18.427], [6.438, 0.708, 22.869], [4.679, 4.539, 23.523], [0.914, 3.97, 18.521], [3.566, 6.984, 25.048], [2.941, 4.465, 22.533], [1.124, 9.08, 21.165], [0.461, 10.084, 19.542], [8.601, 9.71, 23.948], [9.945, 1.244, 23.392], [1.026, 1.29, 21.066], [8.958, 2.84, 25.626], [0.704, 5.03, 13.751], [1.894, 6.078, 23.014], [4.513, 1.73, 24.073], [6.888, 3.561, 19.63], [2.383, 3.979, 15.619], [8.235, 1.368, 24.507], [6.126, 4.589, 21.1], [10.26, 9.701, 22.707], [8.359, 4.495, 24.721], [3.565, 5.545, 20.799], [1.628, 3.789, 20.986], [2.906, 5.504, 17.921], [2.516, 8.111, 23.804], [1.512, 10.042, 23.552], [9.7, 3.043, 18.62], [8.252, 0.274, 17.746], [8.96, 2.426, 14.918], [8.526, 9.91, 13.97], [2.672, 2.273, 14.066], [9.452, 8.933, 18.82], [7.093, 3.175, 15.462], [4.114, 8.409, 13.668], [5.783, 8.604, 15.23], [9.418, 6.042, 15.662], [8.926, 0.544, 15.772], [10.111, 8.086, 16.73], [1.876, 6.872, 15.752], [0.677, 5.008, 16.59], [3.399, 4.009, 12.816], [2.698, 5.733, 14.21], [3.042, 0.424, 17.104], [10.28, 8.726, 14.555], [7.351, 5.332, 16.712], [1.389, 9.254, 17.526], [9.538, 6.828, 13.694], [6.998, 6.931, 19.862], [1.72, 9.447, 13.562], [2.943, 7.649, 17.492], [6.192, 4.316, 12.381], [2.169, 0.432, 15.058], [7.808, 1.462, 13.115], [5.253, 2.261, 13.731], [7.147, 9.398, 16.714], [5.687, 6.967, 16.752], [5.708, 4.183, 18.121], [8.12, 7.181, 17.72]]}, "run_times": ["melt and quench of 2 cells with the learned potential PET-MAD, 64 runs (174 atoms): 2,977 to 5,186 s each on 4 vCPUs (AMD EPYC, Intel Xeon).", "r²SCAN relaxation in VASP, 128 runs (174 atoms): 2,202 to 7,858 s each on 16 vCPUs (AMD EPYC, Intel Xeon).", "HSE06 single point in VASP, 4 runs (174 atoms): 1,638 to 2,605 s each on 16 vCPUs (AMD EPYC, Intel Xeon)."]}